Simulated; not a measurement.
{"formula": "Cu2Ag5Zn4", "space_group": "C2/m", "property": "optical response and colour of a metal", "method": {"name": "r²SCAN", "program": "dft", "known_error": "In our tests on 21 metals, its reflectance near 633 nm missed the measured one by 4 percentage points in the median, but by 19 to 28 in copper, TiN and AuAl₂, and in an earlier test by 38 in VN."}, "notes": ["The spectrum is that of independent particles, without local fields or spin–orbit coupling. The free electrons' damping isn't calculated, but taken as 0.1 eV. The transitions between bands are smeared by 0.1 eV, and their lifetimes, which would smooth peaks and dips, are left out.", "A reflectance is a flat surface's at normal incidence, and the colour is that of its mirror reflection in daylight. They and ε are means over polarisations. The film is free-standing and has that mean ε, and the sunlight is AM1.5G. The sphere is far smaller than the wavelength, and a value for a range is a mean over photon energy.", "r²SCAN puts the filled d bands of Ag too high, so any transitions from them begin too low, in a true metal by some tenths of an eV.", "The lowest plasmon is taken as the first energy at which ε₁ rises through zero with an ε₂ under 2, or under 5 if that zero is sharp."], "structure": {"cell": {"a": 16.771, "b": 2.883, "c": 7.084, "beta": 105.51}, "sites": [["Cu", "4i", 0.0666, 0, 0.4377], ["Ag", "2a", 0, 0, 0], ["Ag", "4i", 0.2946, 0, 0.3749], ["Ag", "4i", 0.3576, 0, 0.7862], ["Zn", "4i", 0.1827, 0, 0.9326], ["Zn", "4i", 0.4451, 0, 0.2717]], "relaxed_in": "r²SCAN", "starting_structure": "a calculated one from the Alexandria database"}, "values": {"unscreened_plasma_energy_of_free_electrons_eV": 7.78, "least_unscreened_plasma_energy_over_polarisations_eV": 7.7, "polarisation_of_plasmon_and_onset": "none, as they are those of the mean ε", "lowest_plasmon_eV": null, "interband_onset_eV": null, "reflectance_percent": {"450 nm": 65, "550 nm": 79, "633 nm": 83, "650 nm": 84}, "permittivity_at_633_nm": {"ε1": -19, "ε2": 8.5}, "interband_ε2": {"0.5 eV": 85, "0.75 eV": 41, "1 eV": 25, "1.25 eV": 18, "1.5 eV": 14, "2 eV": 7.5, "3 eV": 6.9, "5 eV": 3.9}, "plasmonic_quality_−ε1/ε2_at_633_nm": 2.2, "colour_CIELAB": {"L*": 91, "a*": -1, "b*": 11, "C*": 11}, "sunlight_absorbed_by_an_opaque_piece_percent": 18, "daylight_through_a_10_nm_film_percent": 36, "width_of_hyperbolic_range_eV": 0.0, "absorption_of_a_small_sphere_in_water_um2_per_um3": {"400 to 700 nm": 21, "700 to 1350 nm": 1.7}, "mean_interband_ε2_from_800_to_2500_nm": 31}, "ground_state": {"method": "r²SCAN", "program": "dft", "energy_above_hull_meV_per_atom": 66, "magnetic_order": "none"}, "notes_on_the_results": {"notes": ["The free electrons' plasma energy is 7.78 eV (7.9 at 31° from a, 7.7 at 47° from c and 7.7 along b). The mean ε₁ first rises through zero at 8.77 eV, but with an ε₂ of 2.1 that is too damped to count as a plasmon. With such a loss a zero counts only if its width is under a fifth of its energy, and this one's width is more than that energy. The mean ε has no plasmon up to 22 eV.", "The mean ε₂ of the transitions between bands is already over 1 at 0.3 eV, the lowest energy that is looked at, so no onset is given.", "At 633 nm, depending on the polarisation, the reflectance runs from 79 to 88%, a contrast of 10 points by the unrounded values.", "The absorption of a small sphere of it in water has no strong, clear peak between 0.5 and 5 eV, but rises to 126 μm² per μm³ by 5 eV. The sphere's plasmon needs ε₁ near −3.5 and a small ε₂."]}, "run_times": {"this_property": ["r²SCAN single point with independent-particle optics (11 atoms, 405 k-points, 144 bands, k·p interpolation between the k-points): 50 s on 16 vCPUs (AMD EPYC)."]}}